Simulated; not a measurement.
{"formula": "C12H12Cl2N4O4Pd", "space_group": "Cc", "property": "spin–orbit splittings at the band edges", "method": {"name": "r²SCAN with spin–orbit coupling", "program": "dft", "known_error": "In our tests on 11 semiconductors with no atom heavier than tellurium, r²SCAN's split-off energies were typically 5% under the measured ones (in Carrier and Wei, arXiv:cond-mat/0403409), while its gaps are usually too narrow, and its spin splittings have had only one test against measurement (Sakano et al., arXiv:1205.3005)."}, "notes": ["The bands, and so the gap, were made self-consistent with spin–orbit coupling, with no atom moved.", "Coordinates of k are in the reciprocal axes of the conventional cell.", "The remaining notes are on the crystal's structure and ground state.", "In a crystal of molecules, the gap in r²SCAN+rVV10 was typically 35 to 45% narrower than by G₀W₀ in our tests."], "values": {"r²SCAN_gap_without_the_coupling_eV": 2.06, "r²SCAN_gap_with_the_coupling_eV": 1.99, "valence_top_at": "near k = (0, 0.67, 0)", "conduction_bottom_at": "zone-boundary point k = (0.5, 0.5, −0.5)", "valence_spin_splitting_meV": 8, "valence_spin_splitting_coefficient_α_eV_Å": 0.05, "conduction_spin_splitting_meV": 0, "conduction_spin_splitting_coefficient_α_eV_Å": "under 0.05"}, "structure": {"cell": {"a": 5.486, "b": 25.628, "c": 10.981, "beta": 100.97}, "sites": [["Pd", "4a", -0.0016, 0.0617, 0.0014], ["C", "4a", 0.0192, 0.1975, 0.9406], ["C", "4a", 0.0446, 0.0784, 0.534], ["C", "4a", 0.0346, 0.1248, 0.4695], ["C", "4a", 0.0838, 0.2438, 0.0028], ["C", "4a", 0.1815, 0.3141, 0.553], ["C", "4a", 0.2076, 0.1338, 0.3946], ["C", "4a", 0.2286, 0.042, 0.5242], ["C", "4a", 0.2413, 0.2672, 0.613], ["C", "4a", 0.3221, 0.3318, 0.468], ["C", "4a", 0.3907, 0.0977, 0.3825], ["C", "4a", 0.4017, 0.0515, 0.4485], ["C", "4a", 0.4451, 0.2394, 0.589], ["O", "4a", 0.0517, 0.2164, 0.3497], ["O", "4a", 0.2189, 0.3281, 0.1519], ["O", "4a", 0.3424, 0.1894, 0.2566], ["O", "4a", 0.3852, 0.1761, 0.7291], ["N", "4a", 0.0197, 0.3072, 0.1608], ["N", "4a", 0.1989, 0.183, 0.3287], ["N", "4a", 0.237, 0.0055, 0.0919], ["N", "4a", 0.2677, 0.3812, 0.4099], ["H", "4a", 0.0436, 0.4772, 0.9419], ["H", "4a", 0.0283, 0.3371, 0.5728], ["H", "4a", 0.1232, 0.1835, 0.8726], ["H", "4a", 0.0869, 0.3923, 0.4068], ["H", "4a", 0.1359, 0.2527, 0.6796], ["H", "4a", 0.185, -0.0006, 0.1755], ["H", "4a", 0.2407, 0.2661, 0.9854], ["H", "4a", 0.2967, 0.3799, 0.3207], ["H", "4a", 0.4117, 0.0219, 0.1071], ["H", "4a", 0.4128, 0.4294, 0.0936], ["H", "4a", 0.3963, 0.3462, 0.9779], ["H", "4a", 0.5223, 0.106, 0.3231], ["Cl", "4a", 0.2206, 0.0664, 0.8441], ["Cl", "4a", 0.2814, 0.4428, 0.6623]], "relaxed_in": "r²SCAN+rVV10", "starting_structure": "a measured one from the Crystallography Open Database"}, "ground_state": {"method": "r²SCAN+rVV10", "program": "dft", "energy_above_hull_meV_per_atom": 378, "magnetic_order": "none"}, "notes_on_the_results": {"notes": ["Without the coupling, the valence edge at the zone-boundary point k = (0, 1, 0) has three levels within 90 meV. With it, the second pair of levels there lies 45 meV lower than the first, and the third 202 meV lower. The closest fit to one threefold level has a split-off energy of 168 meV. That doesn't count as a value, since without the coupling another level lies only 19 meV beyond them, and may be among those pairs.", "Without the coupling, the conduction edge isn't a threefold level that lies clear of the other bands, so it gets no split-off energy.", "Spins at the valence edge: the band's two branches lie 7.5 meV apart. The edge lies 0.082 Å⁻¹ from the zone-boundary point k = (0, 1, 0), where time reversal makes them meet, and 1.2 meV higher than the band there. Near that point they part by 2αk, with a linear coefficient α of 0.05 eV Å along [0 1 0], under 0.05 roughly along [1 0 1], and next to nothing at right angles to both. The spins mix Rashba's pattern with Dresselhaus's. Their component along any one axis makes up at most 81% of their squared length, with each direction of k weighted by its splitting squared. Rashba's pattern makes up 38% of the spins' squared length, with the same weights.", "Spins at the conduction edge: the band's two branches lie within 1 meV of each other. Near the zone-boundary point k = (0.5, 0.5, −0.5) they have no splitting that is linear in k, or one with a coefficient under 0.05 eV Å.", "The remaining notes are on the crystal's structure and ground state.", "Its volume ends 6% smaller than in the measured structure from which it began. The calculation leaves out thermal and zero-point expansion."]}, "run_times": {"this_property": ["r²SCAN single point, 2 runs (70 atoms): 19 s (15 k-points) and 74 s (60 k-points) on 16 vCPUs (Intel Xeon).", "r²SCAN single point with band energies, 2 runs (70 atoms, 15 k-points): 70 s (bands at 33 k-points) and 94 s (bands at 28 k-points) on 16 vCPUs (Intel Xeon).", "r²SCAN+SOC single point with band energies (70 atoms, 15 k-points, with a search for the band edges over many further k-points): 5.5 min on 16 vCPUs (Intel Xeon).", "Together these used 2.6 vCPU-hours."]}}